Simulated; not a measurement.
{"formula": "SrBiCoRuO6", "space_group": "Pc", "property": "magnetic ground state among collinear orders", "method": {"name": "r²SCAN+U (U = 2.3 eV on Co)", "program": "dft", "known_error": "On oxides and halides with a U in our tests, it told rightly whether a magnet has a net moment or is an antiferromagnet in 158 of 184, missed measured ordered moments by 0.3 μB on average, and gave an order to 10 of 11 that really have none. Its competing phases and elements may have used any of our builds. Put on one zero, their energies agreed within 0.13 meV per atom in nine of ten, but about one magnetic run in fifty ended in another state."}, "notes": ["The moments are spins alone, and a site's is that within a sphere whose radius is about 0.4 of its atom's shortest bond. That holds only a third to three quarters of a 4d or 5d ion's spin.", "A label such as O2 counts that element's sites, in the structure's order.", "The values with spin–orbit coupling rest on a further run, with no atom moved and the spins started along c. All the others leave it out.", "The magnetic orders were compared without spin–orbit coupling, which is strong on Ru, and can change which is lowest."], "caution": "Some of these results are doubtful; see the notes after them.", "structure": {"cell": {"a": 5.672, "b": 5.564, "c": 9.691, "beta": 125.78}, "sites": [["Sr", "2a", 0, 0.2363, 0], ["Bi", "2a", 0.484, 0.2022, 0.4968], ["Co", "2a", 0.7478, 0.2644, 0.2493], ["Ru", "2a", 0.2445, 0.2584, 0.7467], ["O", "2a", 0.0314, 0.4689, 0.7906], ["O", "2a", 0.074, 0.0316, 0.2872], ["O", "2a", 0.4375, 0.4849, 0.2229], ["O", "2a", 0.4717, 0.0332, 0.7007], ["O", "2a", 0.559, 0.1964, 0.9913], ["O", "2a", 0.9258, 0.2382, 0.5075]], "relaxed_in": "r²SCAN+U (U = 2.3 eV on Co)", "starting_structure": "a calculated one from the Materials Project"}, "values": {"magnetic_order": "antiferromagnetic", "kind_of_order_is_decided_in_this_method": true, "net_moment_μB_per_formula_unit": 0.0, "site_moments_μB": {"Co": [2.59, -2.59], "Ru": [1.45, -1.45], "O2": [0.07, -0.07], "O1": [0.22, -0.22], "O4": [0.07, -0.07], "O3": [0.24, -0.24], "O5": [0.05, -0.05], "O6": [0.1, -0.1]}, "with_spin_orbit": {"sizes_of_spin_moments_μB": {"Co": 2.59, "Ru": 1.44, "O": {"from": 0.05, "to": 0.24}}}, "without_it_on_the_same_k_points": {"sizes_of_spin_moments_μB": {"Co": 2.59, "Ru": 1.45, "O": {"from": 0.05, "to": 0.24}}}, "list_of_orders": [{"order": "the ground state's order (spins opposed in none of the Co–Ru pairs at 3.89 Å, all at 3.91 Å and all at 3.95 Å)", "energy_meV_per_magnetic_atom": -36}, {"order": "spins opposed in half of the Co–Ru pairs at 3.89 Å, all at 3.91 Å and none at 3.95 Å", "energy_meV_per_magnetic_atom": -15.7}, {"order": "spins opposed in half of the Co–Ru pairs at 3.89 Å, none at 3.91 Å and all at 3.95 Å", "energy_meV_per_magnetic_atom": -12.5}, {"order": "Co opposed to Ru (spins opposed in all of the Co–Ru pairs at 3.89 Å, all at 3.91 Å and all at 3.95 Å)", "energy_meV_per_magnetic_atom": -11.3}, {"order": "parallel spins", "energy_meV_per_magnetic_atom": 0}]}, "ground_state": {"method": "r²SCAN+U", "program": "dft", "energy_above_hull_meV_per_atom": 10}, "notes_on_the_results": {"notes": ["By their coarse meshes of k-points, the list's energies can be several meV off.", "The crystal's relaxation moved far from the starting structure.", "Spins are parallel out to 3.89 Å, and opposed in all of the Co–Ru pairs at 3.91 Å and in all at 3.95 Å. The spins form alternating (001) layers, 3.9 Å apart. The pairs that O bridges at over 140° are Co–O–Ru at 3.89 Å (159 to 163°) and 4.06 Å (156 to 157°), all parallel; and Co–O–Ru at 3.91 Å (153°) and 3.95 Å (150°), all opposed.", "This is the lowest state found from 25 collinear starts. The list's distances and energies, per Co or Ru atom, are from rougher runs with fewer k-points, on one structure close to the final one. With the two compared states relaxed and with the full k-points, this state lies 34 meV per Co or Ru atom below parallel spins. The list leaves out further states, from +9.6 up.", "The electrons with a U may settle in several states, and this is the lowest that a search found in this cell.", "The crystal has moments on Ru, which has no U, and in our tests on such compounds the gap in r²SCAN+U was typically a third of HSE06's."]}}